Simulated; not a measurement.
{"formula": "Sc4Pt5Cu", "space_group": "P4/mmm", "property": "plasma frequency and Fermi velocity", "method": {"name": "r²SCAN", "program": "The DFT code and BoltzTraP2 26.3.1", "known_error": "In our tests on 28 metals, its plasma frequencies missed the measured ones by 13% in the median and were mostly too high, most of all in the magnets Fe and FeSn, at 1.7 and 2.6 times the measured."}, "notes": ["BoltzTraP2 interpolated the bands from 2000 irreducible k-points. The sums over the Fermi surface are at 300 K, without spin–orbit coupling. The plasma frequency is Drude's, unscreened. All electrons are taken to have one mean free path λ, which isn't calculated. Correlations that make electrons heavier are left out."], "structure": {"cell": {"a": 3.368, "c": 14.766}, "sites": [["Sc", "2g", 0, 0, 0.1055], ["Sc", "2g", 0, 0, 0.3177], ["Pt", "1c", 0.5, 0.5, 0], ["Pt", "2h", 0.5, 0.5, 0.2065], ["Pt", "2h", 0.5, 0.5, 0.409], ["Cu", "1b", 0, 0, 0.5]], "relaxed_in": "r²SCAN", "starting_structure": "a calculated one from the Alexandria database"}, "values": {"plasma_frequency_eV": 5.52, "rms_fermi_velocity_1e5_m_per_s": 7.44, "resistivity_times_mean_free_path_1e-16_ohm_m2": 12.3, "lowest_plasma_frequency_eV": 3.14, "highest_plasma_frequency_eV": 6.39, "resistivity_times_mean_free_path_along_best_axis_1e-16_ohm_m2": 9.28, "resistivity_times_mean_free_path_along_worst_axis_1e-16_ohm_m2": 35.9}, "ground_state": {"method": "r²SCAN", "program": "dft", "energy_above_hull_meV_per_atom": 29, "magnetic_order": "none"}, "notes_on_the_results": {"notes": ["The plasma frequency is 6.39 eV in the ab plane and 3.14 along c, with a root mean square of 5.52. On their own k-mesh, these sums have 0.35 states per eV and atom at the Fermi level.", "The resistivity times λ is 9.28 × 10⁻¹⁶ Ω m² in the ab plane and 35.9 along c, with a harmonic mean of 12.3."]}, "run_times": {"this_property": ["r²SCAN single point with band energies (10 atoms, 256 k-points, bands at 63 k-points): 23 s on 4 vCPUs (AMD EPYC).", "r²SCAN single point with band energies, 9 runs (10 atoms, 256 k-points): from 8 s (bands at 128 k-points) to 29 s (bands at 1,000 k-points) on 16 vCPUs (AMD EPYC), summing to 3.0 min.", "BoltzTraP2, band interpolation and Boltzmann transport, 5 runs (10 atoms, 8 bands): from 6 s (128 irreducible k-points) to 33 s (2,000 irreducible k-points) on 4 vCPUs (AMD EPYC), summing to 66 s.", "Together these used 54 vCPU-minutes."]}}